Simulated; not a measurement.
{"formula": "Cs2CaP4O12", "space_group": "I-4", "property": "refractive index and optical absorption", "method": {"name": "r²SCAN by independent particles, moved to HSE06's gap, without excitons, local fields, phonons or spin–orbit coupling", "program": "dft", "known_error": "In our tests on 54 crystals with direct gaps over 1.2 eV, it missed the refractive index measured below the gap by 3% on average, while Abbe numbers were about a quarter too high, and absorption near the edge was often only half the measured."}, "notes": ["The onsets share the error of HSE06's gap. In our tests on 19 crystals other than halides to which it gave over 6 eV, HSE06 missed the measured gap, mostly an edge of absorption, by 0.65 eV on average, and was usually too narrow.", "The remaining notes are on the crystal's structure and ground state.", "The gap in r²SCAN is typically 20 to 30% too narrow, by our tests."], "structure": {"cell": {"a": 7.747, "c": 10.318}, "sites": [["Cs", "4e", 0, 0, 0.1731], ["Ca", "2c", 0, 0.5, 0.25], ["P", "8g", 0.1643, 0.2024, 0.5247], ["O", "8g", 0.0362, 0.8145, 0.569], ["O", "8g", 0.1413, 0.6837, 0.057], ["O", "8g", 0.1759, 0.7319, 0.3552]], "relaxed_in": "r²SCAN", "starting_structure": "a guess, made by putting other elements into a known structure and scaling its cell"}, "values": {"refractive_index_at_long_wavelengths": 1.57, "electronic_permittivity": 2.47, "refractive_index_at_589_nm": 1.58, "refractive_index_at_589_nm_by_polarisation": {"across c": 1.58, "along c": 1.6}, "birefringence_at_long_wavelengths": 0.018, "birefringence_at_589_nm": 0.019, "abbe_number": 77, "onset_of_direct_absorption_at_1_per_μm_eV": 8.15, "onset_above_band_gap_eV": 0.67, "onset_of_direct_absorption_at_10_per_μm_eV": 8.7, "direct_absorption_at_589_nm_per_μm": 0, "efficiency_of_an_ideal_solar_cell_0.5_μm_thick_by_direct_absorption_percent": 0.0}, "ground_state": {"method": "r²SCAN", "program": "dft", "energy_above_hull_meV_per_atom": 34, "magnetic_order": "none"}, "notes_on_the_results": {"notes": ["Every transition is moved up by 1.05 eV, which makes the least direct gap 7.53 eV, as in HSE06. The band gap in HSE06 is 7.48 eV, and without phonons nothing is absorbed between the two.", "The transition across r²SCAN's least direct gap, at Γ, is forbidden or nearly so: its Kane energy 2|p|²/m is under 0.01 eV. The first transition at that point whose mean Kane energy is 1 eV or more lies 0.68 eV higher.", "Direct absorption that is under 1 per μm, but can still matter in a thick piece, begins at the least direct gap of 7.53 eV.", "Some polarisation reaches 1 per μm at 8.09 eV, and at 8.20 eV all of them do, a spread of 0.11 eV. By axis, it is first reached at 8.09 eV across c and 8.20 eV along c.", "Up to 15 eV, the mean ε₂, smoothed by 0.1 eV, has peaks of 2.7 at 10.6 eV and 3.0 at 11.3 eV."]}, "run_times": {"this_property": ["HSE06 single point with band energies (19 atoms, 16 k-points, bands at 2 k-points): 27 s on 16 vCPUs (Intel Xeon).", "r²SCAN single point with independent-particle optics (19 atoms, 4×4×4 k-mesh, 133 bands, k·p interpolation between the k-points): 88 s on 4 vCPUs (Intel Xeon).", "r²SCAN single point with independent-particle optics (19 atoms, 4×4×4 k-mesh, 1 k-point for the optics, 48 empty bands): 37 s on 4 vCPUs (Intel Xeon).", "Together these used 16 vCPU-minutes."]}}